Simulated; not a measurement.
{"title": "Condensation, on hydroxylated α-Al₂O₃(0001), with 15.3 bridging OH per nm²: first TiCl₄ binds at O–H and loses Cl as HCl; then H₂O replaces the grafted group's Cl with OH, releasing HCl (three times); and in this step the grafted group loses OH as H₂O to another O–H", "sort": "condensation", "process": "Steps of this sort occur in a film's cross-linking during atomic layer deposition. These molecules and this surface are one of many combinations that were calculated for comparison, and need not be a working process.", "equation": "O–H* + O–Ti(OH)₃* → (O)₂Ti(OH)₂* + H₂O", "notation": "A star marks what is bound to the surface. The atoms before a grafted atom count the surface's hydrogens that its ligands have taken, and it may be bonded to more.", "surface": "hydroxylated α-Al₂O₃(0001), with 15.3 bridging OH per nm², carrying the product of O–H* + TiCl₄ → O–TiCl₃* + HCl, and then of O–TiCl₃* + H₂O → O–TiCl₂(OH)* + HCl, and then of O–TiCl₂(OH)* + H₂O → O–TiCl(OH)₂* + HCl, and then of O–TiCl(OH)₂* + H₂O → O–Ti(OH)₃* + HCl. Its Ti atom is bonded to one O and two OH of the face's own", "molecules": ["TiCl₄, titanium tetrachloride", "H₂O, water"], "series": [{"series": "on several surfaces: first TiCl₄ binds at X–H and loses Cl as HCl; then H₂O replaces the grafted group's Cl with OH, releasing HCl (three times); and in this step the grafted group loses OH as H₂O to another X–H", "what_changes": "the surface", "here": "hydroxylated α-Al₂O₃(0001), with 15.3 bridging OH per nm²"}, {"series": "on hydroxylated α-Al₂O₃(0001), with 15.3 bridging OH per nm²: first MCl₄ binds at O–H and loses Cl as HCl; then H₂O replaces the grafted group's Cl with OH, releasing HCl (three times); and in this step the grafted group loses OH as H₂O to another O–H", "what_changes": "the central atom M", "here": "Ti"}], "method": {"slab": "The slab was cut from the bulk crystal, with 4 Al–O₃–Al layers, of which the lowest is held. Each outer Al was replaced by three H. Its back is bare and relaxed. The cell has r²SCAN+rVV10's own lattice constants. For this record DFT relaxed all but the 35 held atoms of the slab's 160 (Al₄₉TiH₂₃O₈₇), in a periodic cell of 12.58 by 12.58 Å at 120° (1.37 nm²) that is 22.5 Å high. Any DFT that went into making the slab beforehand, as for its lattice constants, was done in our DFT code, another plane-wave PAW code.", "dft": "Plane-wave PAW DFT in VASP 6.6.1, with a cutoff of 500 eV, the Γ point alone, Gaussian smearing of 0.01 eV and a dipole correction. Each gas is one molecule in a box, at the same cutoff. The PAW datasets are VASP's Al, H_GW, O_GW_new and Ti_sv_GW, whose projectors are applied in real space on slabs. Structures were converged on r²SCAN+rVV10's own forces, to 0.03 eV/Å unless a doubt says otherwise, by our optimiser, in which a learned potential only chooses the next point, or for some of this step's minima by a preconditioned L-BFGS on DFT's forces alone. Each energy is then a single point from a fresh start, with its total moment held at a whole number. Where a closed shell on a slab had orbitals that polarise easily, or a narrow gap, a start with opposed moments was tried too, and a triplet if that won, if the gap was narrow or, in r²SCAN+rVV10, if one atom had filled and empty levels close together. A molecule with a small gap was tried at other total moments. Other methods began from r²SCAN+rVV10's moments, and on a slab kept an open shell's total. The lowest state is given, and that search can miss a lower one. The values in HSE06-D3(BJ), rev-vdW-DF2 and RPBE are such single points on r²SCAN+rVV10's structures, and not those methods' own minima or saddles. RPBE has no dispersion term, so can put a state that dispersion binds, as it does a large adsorbed molecule, far too high. Short launches in RPBE start each run, seed its spins, and print the charges of r²SCAN+rVV10's orbitals, which they then hold still. Their energies and forces, of which VASP can warn, aren't used.", "search": "Paths were searched with the potential PET-MAD (PET-MAD-S 1.6, learned from r²SCAN without spin), with D3(BJ) added. From 30 choices of reacting atoms it relaxed 212 poses with the bonds half made, tried to climb from 32 of them to saddles, and drove the bonds from 20 other starts, and found 47 paths, repeats included. The choices were of these sorts: at an OH bonded to two Al and one Ti, with that group's own hydrogen; at an OH bonded to two Al, with that group's own hydrogen; at an OH bonded to two Al and one Ti, with the proton of a neighbour, an OH bonded to two Al; at an OH bonded to two Al and one Ti, with the proton of a neighbour, an OH bonded to two Al and one Ti; at an OH bonded to two Al, with the proton of a neighbour, an OH bonded to two Al. A second learned potential made 184 further searches for saddles. 9 of the lowest paths were then tried in DFT. The record gives one that runs downhill from the gas if there is one, and otherwise the lowest, preferring those without side reactions. Each saddle has a negative curvature in DFT, and was followed down on both sides. A lower path, or another reaction altogether, may exist. For the product, DFT also began from a like step's form, with this step's elements put in and relaxed on a learned potential.", "zero_point_terms": "They are harmonic, from the vibrations of 14 atoms at and around the reacting bonds, with all the others held. Each is for r²SCAN+rVV10's own states, and needn't suit a method whose value is between others. DFT's are from central differences of 0.03 Å, which soften the turning of an X–H, so that a free H₂'s or HF's reads up to about 200i cm⁻¹. "}, "known_errors": ["This sort of step hasn't been checked against measurements. Where 17 of our saddles' energies from the gas were set against experiments, mostly for small molecules on silicon and metals, r²SCAN+rVV10 was off by 0.38 eV on average (70% of their mean size), and too low in 16. On the same structures the error was 0.30 eV (55%) in rev-vdW-DF2, 0.28 eV (51%) in RPBE. These checks, and any counts of repeated searches, are from calculations in our DFT code, another code. On our DFT code's structures for 81 cases, VASP's barriers and energies differed from that code's by a mean 0.016 eV in r²SCAN+rVV10 (1.4% of their mean size), by 0.009 eV or less in HSE06-D3(BJ) and RPBE (under 1%), and by 0.031 eV in rev-vdW-DF2 (3%). In the 38 quickest of 64 cases that were repeated whole, r²SCAN+rVV10's values differed by a median 0.013 eV (1%). But three of those searches ended with another path or site, and had values up to fourfold, or 1.5 eV, apart.", "In 97 random steps of this kind, searched with one potential, a second search with twice the tries found a path more than 0.1 eV lower, or one with no barrier, in 16, where barriers averaged 0.9 eV. Three slower ones hadn't ended, and neither search can find a mechanism that wasn't among its routes.", "In our DFT code, a finer k-mesh moved barriers and reaction energies by under 0.01 eV on average (under 1%), and by 0.17 eV at most.", "Energies are electronic ones, extrapolated to no smearing, with no zero-point, thermal or entropy terms and no spin–orbit coupling. They hold for this slab and coverage, and the slab's size wasn't varied for this case."], "reacting_bonds": {"site_and_mechanism": "at an OH bonded to two Al and one Ti, with that group's own hydrogen", "bonds_to_form": ["H148–O159"], "bonds_to_break": ["O128–H148"], "bonds_free_to_break_or_stay": ["Ti152–O159"]}, "outcome": "One saddle was found on the path. The path's largest rise is from the surface before the step to the products apart.", "values": [{"quantity": "barrier", "definition": "The energy of the saddle less that of the surface before the step.", "eV": {"r²SCAN+rVV10": 0.57, "HSE06-D3(BJ)": 0.58, "rev-vdW-DF2": 0.54, "RPBE": 0.61}, "agreement": "The slab's 3 methods with dispersion span 0.04 eV, or 7% of r²SCAN+rVV10's value.", "zero_point_term_to_add_eV": {"r²SCAN+rVV10": -0.1}}, {"quantity": "reverse barrier", "definition": "The energy of the saddle less that of the path's end.", "eV": {"r²SCAN+rVV10": 0.38, "HSE06-D3(BJ)": 0.42, "rev-vdW-DF2": 0.38, "RPBE": 0.44}, "agreement": "The slab's 3 methods with dispersion span 0.04 eV, or 11% of r²SCAN+rVV10's value.", "zero_point_term_to_add_eV": {"r²SCAN+rVV10": -0.11}}, {"quantity": "largest rise", "definition": "Each method's own largest rise from one state to a later one, between the reactants and the products, among the states that it calculated. In r²SCAN+rVV10 it's from the surface before the step to the products apart.", "eV": {"r²SCAN+rVV10": 1.07, "HSE06-D3(BJ)": 0.91, "rev-vdW-DF2": 0.92, "RPBE": 0.61}, "agreement": "The slab's 3 methods with dispersion span 0.16 eV, or 15% of r²SCAN+rVV10's value.", "zero_point_term_to_add_eV": {"r²SCAN+rVV10": -0.1}}, {"quantity": "reaction energy", "definition": "The energy of the products apart less that of the surface before the step. It's negative where the step releases energy. The surface after was relaxed from this path's end, and may not be in its lowest form.", "eV": {"r²SCAN+rVV10": 1.07, "HSE06-D3(BJ)": 0.91, "rev-vdW-DF2": 0.92, "RPBE": 0.37}, "agreement": "The slab's 3 methods with dispersion agree on the sign, and span 0.16 eV, or 15% of r²SCAN+rVV10's value. RPBE, without dispersion, has the same sign as r²SCAN+rVV10.", "zero_point_term_to_add_eV": {"r²SCAN+rVV10": -0.1}}, {"quantity": "reaction energy to the lowest product found", "definition": "The same equation's energy, to the lowest product found, which DFT relaxed from a form that this or a like step had reached. This case's series take this value. Its route or site, before it relaxed: with the Ti in the next hollow, still on its first anchor, and several of the face's OH groups turned. In it O113 is bonded to H154, Al109, Al99 and Ti152; O132 is bonded to Al106, Ti152 and Al104; Ti152 is bonded to O121, O132, O159, O153 and O113; O159 is bonded to H160 and Ti152.", "eV": {"r²SCAN+rVV10": 0.69, "HSE06-D3(BJ)": 0.57, "rev-vdW-DF2": 0.6, "RPBE": 0.24}, "agreement": "The slab's 3 methods with dispersion agree on the sign, and span 0.12 eV, or 17% of r²SCAN+rVV10's value. RPBE, without dispersion, has the same sign as r²SCAN+rVV10."}, {"quantity": "reaction energy before anything leaves", "definition": "The energy of the path's end less that of the surface before the step.", "eV": {"r²SCAN+rVV10": 0.18, "HSE06-D3(BJ)": 0.16, "rev-vdW-DF2": 0.16, "RPBE": 0.17}, "agreement": "The slab's 3 methods with dispersion agree on the sign, and span 0.02 eV, or 11% of r²SCAN+rVV10's value. RPBE, without dispersion, has the same sign as r²SCAN+rVV10.", "zero_point_term_to_add_eV": {"r²SCAN+rVV10": 0.01}}, {"quantity": "desorption energy of what leaves", "definition": "The energy of the products apart less that of the path's end. It includes the surface's relaxation afterwards, and no barrier to it was searched for.", "eV": {"r²SCAN+rVV10": 0.89, "HSE06-D3(BJ)": 0.75, "rev-vdW-DF2": 0.77, "RPBE": 0.2}, "agreement": "The slab's 3 methods with dispersion agree on the sign, and span 0.14 eV, or 16% of r²SCAN+rVV10's value. RPBE, without dispersion, has the same sign as r²SCAN+rVV10.", "zero_point_term_to_add_eV": {"r²SCAN+rVV10": -0.1}}], "rate_constants": {"about": "log₁₀ of rates in s⁻¹ over one saddle at one site, by harmonic transition-state theory. Each takes its method's energies, and r²SCAN+rVV10's quantum vibrations of the atoms that the zero-point terms cover, with those under 50 cm⁻¹ raised to that. The spread is that of the methods with dispersion. It isn't the whole error, since tunnelling, other paths, anharmonic motion and the other atoms' entropy are left out. None is given where a barrier is too low for the theory, or from a molecule that the method binds by under 3kT. They haven't been checked against measurements, and aren't rates of growth or etching.", "tables": [{"of": "From the surface before the step over the saddle. The products lie above this saddle, so the whole step can be far slower.", "rates": [{"celsius": 100, "log10_per_second": {"r²SCAN+rVV10": 6.3, "HSE06-D3(BJ)": 6.2, "rev-vdW-DF2": 6.7, "RPBE": 5.7}, "spread_in_decades": 0.5}, {"celsius": 200, "log10_per_second": {"r²SCAN+rVV10": 7.7, "HSE06-D3(BJ)": 7.6, "rev-vdW-DF2": 8.0, "RPBE": 7.2}, "spread_in_decades": 0.4}, {"celsius": 300, "log10_per_second": {"r²SCAN+rVV10": 8.6, "HSE06-D3(BJ)": 8.5, "rev-vdW-DF2": 8.8, "RPBE": 8.2}, "spread_in_decades": 0.3}, {"celsius": 400, "log10_per_second": {"r²SCAN+rVV10": 9.2, "HSE06-D3(BJ)": 9.1, "rev-vdW-DF2": 9.4, "RPBE": 8.9}, "spread_in_decades": 0.3}]}, {"of": "Backwards from the path's end over the saddle. The molecule can desorb instead, so this doesn't rank gases by how readily they react.", "rates": [{"celsius": 100, "log10_per_second": {"r²SCAN+rVV10": 8.8, "HSE06-D3(BJ)": 8.3, "rev-vdW-DF2": 8.8, "RPBE": 8.0}, "spread_in_decades": 0.5}, {"celsius": 200, "log10_per_second": {"r²SCAN+rVV10": 9.6, "HSE06-D3(BJ)": 9.2, "rev-vdW-DF2": 9.6, "RPBE": null}, "spread_in_decades": 0.4}, {"celsius": 300, "log10_per_second": {"r²SCAN+rVV10": 10.2, "HSE06-D3(BJ)": 9.8, "rev-vdW-DF2": 10.2, "RPBE": null}, "spread_in_decades": 0.4}, {"celsius": 400, "log10_per_second": {"r²SCAN+rVV10": 10.5, "HSE06-D3(BJ)": 10.2, "rev-vdW-DF2": 10.5, "RPBE": null}, "spread_in_decades": 0.3}]}]}, "notes": ["HSE06-D3(BJ)'s exact exchange is on VASP's coarser grid (PRECFOCK = Fast). "], "states": {"about": "All of these are r²SCAN+rVV10's, unless a key names another method. An atom's number is its place in the cell, and a bonded neighbour is any atom within about 1.3 times the sum of the covalent radii, which at a saddle can be a mere contact. Energies count from the surface before the step, with any arriving gas far away. An imaginary wavenumber is from DFT's curvature along a direction that the optimiser's model gave, so its size is roughly a lower limit. Stiff vibrations are the harmonic ones above 1300 cm⁻¹, of the atoms around the reacting bonds alone. A slab's gap and edges are those of the whole thin slab at its k-points, surface states and underside included, so they aren't the material's own. Where a molecule has no bound empty level, its LUMO is a state of its box. The dipole is the whole cell's, and is positive where its positive end is on top. Bader's charges are from VASP's smooth valence density, in basins that critic2 found, and in tests lay up to 0.23 e from those of our DFT code (about 6% of Si's, and 10% of H's). ", "in_order": [{"state": "the surface before the step", "is": "a minimum", "energy_eV": 0.0, "lengths_Å": {"H148–O159": 2.82, "O128–H148": 0.98, "Ti152–O159": 1.87}, "stiff_vibrations_per_cm": [3482, 3487, 3800, 3810, 3812], "bonded_neighbours_Å": {"O128": "H148 0.98, Al109 1.86, Al100 1.98, Ti152 2.19", "H148": "O128 0.98", "Ti152": "O153 1.86, O121 1.87, O159 1.87, O156 1.90, O128 2.19, O114 2.29", "O159": "H160 0.96, Ti152 1.87"}, "bader_charges_e": {"O128": -1.5, "H148": 0.69, "Ti152": 2.33, "O159": -1.23}, "gap_eV": {"r²SCAN+rVV10": 4.24, "HSE06-D3(BJ)": 5.56}, "band_edges_from_the_vacuum_eV": {"r²SCAN+rVV10": {"highest_filled": -5.98, "lowest_empty": -1.74}, "HSE06-D3(BJ)": {"highest_filled": -6.76, "lowest_empty": -1.2}}, "dipole_e_Å": 0.54}, {"state": "the path's start", "is": "a minimum", "energy_eV": 0.0, "lengths_Å": {"H148–O159": 2.68, "O128–H148": 0.97, "Ti152–O159": 1.85}}, {"state": "the saddle", "is": "a saddle", "energy_eV": 0.57, "lengths_Å": {"H148–O159": 1.2, "O128–H148": 1.22, "Ti152–O159": 2.08}, "angles_deg": {"O128–H148–O159": 148, "Ti152–O159–H148": 73}, "imaginary_wavenumber_per_cm": 762, "stiff_vibrations_per_cm": [1472, 1722, 3469, 3717, 3795, 3822], "bonded_neighbours_Å": {"O128": "H148 1.22, Al109 1.81, Al100 1.93, Ti152 2.11", "H148": "O159 1.20, O128 1.22, Ti152 2.08", "Ti152": "O121 1.80, O153 1.85, O156 1.88, O159 2.08, O128 2.11, O114 2.23, H148 2.08", "O159": "H160 0.97, H148 1.20, Ti152 2.08"}, "bader_charges_e": {"O128": -1.49, "H148": 0.63, "Ti152": 2.31, "O159": -1.3}, "gap_eV": {"r²SCAN+rVV10": 3.84, "HSE06-D3(BJ)": 5.25}, "dipole_e_Å": 0.64}, {"state": "the path's end", "is": "a minimum", "energy_eV": 0.18, "lengths_Å": {"H148–O159": 0.96, "O128–H148": 2.99, "Ti152–O159": 2.24}, "stiff_vibrations_per_cm": [1646, 3176, 3509, 3793, 3811, 3825], "bonded_neighbours_Å": {"O128": "Al109 1.81, Al100 1.92, Ti152 1.90", "H148": "O159 0.96", "Ti152": "O121 1.80, O153 1.87, O128 1.90, O156 1.91, O114 2.20, O159 2.24", "O159": "H148 0.96, H160 1.00, Ti152 2.24"}, "bader_charges_e": {"O128": -1.45, "H148": 0.63, "Ti152": 2.32, "O159": -1.29}, "gap_eV": {"r²SCAN+rVV10": 4.25, "HSE06-D3(BJ)": 5.59}, "dipole_e_Å": 0.67}, {"state": "the surface after the step", "is": "a minimum", "stiff_vibrations_per_cm": [3524, 3813, 3830], "bonded_neighbours_Å": {"O128": "Ti152 1.82, Al109 1.83, Al100 1.97", "Ti152": "O121 1.80, O128 1.82, O156 1.85, O153 1.87, O114 2.31"}, "bader_charges_e": {"O128": -1.39, "Ti152": 2.27}, "gap_eV": {"r²SCAN+rVV10": 4.37, "HSE06-D3(BJ)": 5.7}, "band_edges_from_the_vacuum_eV": {"r²SCAN+rVV10": {"highest_filled": -6.12, "lowest_empty": -1.75}, "HSE06-D3(BJ)": {"highest_filled": -6.88, "lowest_empty": -1.19}}, "dipole_e_Å": 0.43}, {"state": "the leaving gas", "is": "a molecule of H₂O", "lengths_Å": {"H148–O159": 0.96}, "stiff_vibrations_per_cm": [1635, 3778, 3882], "bonded_neighbours_Å": {"H148": "O159 0.96", "O159": "H148 0.96, H160 0.96"}, "bader_charges_e": {"H148": 0.61, "O159": -1.22}, "homo_lumo_gap_eV": {"r²SCAN+rVV10": 7.2, "HSE06-D3(BJ)": 7.96}}]}, "structures": {"about": "Positions in Å of the reacting groups and the atoms that hold them, with the vacuum along +z. The slab is periodic in its plane, so two bonded atoms may be printed a cell apart. The minima and saddles are r²SCAN+rVV10's.", "the path's start": "Al100 1.76 5.18 11.27; Al109 3.55 3.08 11.69; O114 1.56 6.63 12.61; O121 0.68 4.31 12.59; O128 3.11 4.61 12.63; H148 3.94 5.08 12.78; Ti152 1.54 4.93 14.13; O153 1.89 3.30 14.98; O156 -0.05 5.61 14.91; O159 2.77 5.99 15.01; H160 3.16 6.77 14.60", "the saddle": "Al100 1.79 5.18 11.27; Al109 3.55 3.14 11.73; O114 1.55 6.63 12.63; O121 0.60 4.27 12.62; O128 3.06 4.64 12.62; H148 3.53 5.19 13.61; Ti152 1.51 4.91 14.03; O153 1.77 3.43 15.10; O156 0.21 5.90 14.96; O159 3.34 5.66 14.70; H160 3.48 6.61 14.54", "the path's end": "Al100 1.79 5.19 11.24; Al109 3.55 3.18 11.74; O114 1.54 6.65 12.58; O121 0.59 4.27 12.64; O128 3.06 4.70 12.60; H148 3.82 5.81 15.27; Ti152 1.69 4.91 13.91; O153 2.21 3.52 15.06; O156 0.35 5.80 14.94; O159 3.12 6.34 14.89; H160 3.55 6.86 14.16"}, "run_times": ["search for the lowest product with the learned potential PET-MAD and D3(BJ), 5 runs (159 to 162 atoms): 529 to 951 s each on 16 vCPUs (AMD EPYC).", "first guesses at the step's saddles with the learned potential PET-MAD and D3(BJ), 5 runs (159 to 162 atoms): 460 to 827 s each on 16 vCPUs (AMD EPYC).", "relaxations with a learned potential, and not DFT, 5 runs (157 to 160 atoms): 21 to 58 s each on one shared H100.", "checks of the proposed structures with the learned potential PET-MAD and D3(BJ), 6 runs (159 to 162 atoms): 35 to 105 s each on 8 vCPUs (AMD EPYC, Intel Xeon).", "r²SCAN+rVV10 relaxation in VASP, with the learned potential PET-MAD choosing the steps (154 atoms): 700 s on 16 vCPUs (AMD EPYC).", "r²SCAN+rVV10 single point in VASP, after a rough start in RPBE, 31 runs (154 to 160 atoms): 276 to 1,502 s each on 32 vCPUs (AMD EPYC, Intel Xeon).", "r²SCAN+rVV10 relaxation of a molecule in VASP, with the learned potential PET-MAD choosing the steps, 3 runs (3 to 5 atoms): 92 to 191 s each on 8 vCPUs (AMD EPYC, Intel Xeon).", "r²SCAN+rVV10 single point of a molecule in VASP, after a rough start in RPBE, 3 runs (3 to 5 atoms): 86 to 210 s each on 8 vCPUs (AMD EPYC, Intel Xeon).", "r²SCAN+rVV10 relaxation in VASP, with the learned potential PET-MAD choosing the steps, 26 runs (157 to 160 atoms): 379 to 1,457 s each on 32 vCPUs (AMD EPYC, Intel Xeon).", "relaxations with the learned potential PET-MAD and D3(BJ), 5 runs (157 to 160 atoms): 209 to 328 s each on 16 vCPUs (AMD EPYC).", "search for the step's paths with the learned potential PET-MAD and D3(BJ) (160 atoms): 3,997 s on 16 vCPUs (AMD EPYC).", "searches for saddles and their ends with a learned potential, and not DFT, 3 runs (160 atoms): 37 to 185 s each on one shared H100.", "turning groups about their bonds, with no energies: 3 s on 4 vCPUs (AMD EPYC).", "r²SCAN+rVV10 search for saddles and their ends in VASP, with the learned potential PET-MAD choosing the steps (160 atoms): 15,375 s on 32 vCPUs (AMD EPYC).", "r²SCAN+rVV10 relaxation in VASP, by a preconditioned L-BFGS (157 atoms): 2,078 s on 32 vCPUs (AMD EPYC).", "rev-vdW-DF2 single point in VASP, after a rough start in RPBE, 5 runs (157 to 160 atoms): 418 to 1,063 s each on 16 vCPUs (AMD EPYC, Intel Xeon).", "RPBE single point in VASP, after a rough start in RPBE, 5 runs (157 to 160 atoms): 345 to 807 s each on 16 vCPUs (AMD EPYC, Intel Xeon).", "HSE06-D3(BJ) single point in VASP, after a rough start in RPBE, 5 runs (157 to 160 atoms): 677 to 1,410 s each on 32 vCPUs (AMD EPYC, Intel Xeon).", "rev-vdW-DF2 single point of a molecule in VASP, after a rough start in RPBE (3 atoms): 36 s on 8 vCPUs (AMD EPYC).", "RPBE single point of a molecule in VASP, after a rough start in RPBE (3 atoms): 25 s on 8 vCPUs (AMD EPYC).", "HSE06-D3(BJ) single point of a molecule in VASP, after a rough start in RPBE (3 atoms): 28 s on 8 vCPUs (AMD EPYC).", "r²SCAN+rVV10 force constants by finite differences in VASP, 4 runs (157 to 160 atoms): 7,121 to 20,486 s each on 32 vCPUs (AMD EPYC, Intel Xeon).", "r²SCAN+rVV10 force constants by finite differences in VASP (3 atoms): 455 s on 8 vCPUs (AMD EPYC)."]}